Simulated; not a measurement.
{"formula": "Ho2RhSi3", "space_group": "P6_3/mmc", "property": "Bader charges", "method": {"name": "r²SCAN, with Bader's analysis of the density", "program": "our DFT code", "known_error": "In our tests on ten compounds of lanthanides with 4f in the core, our DFT code's charge on the lanthanide was 0.03 to 0.08 e higher than VASP's, and no other element's differed by more."}, "notes": ["Sites are numbered by element in the order of the structure's list, and are given only where an element's atoms differ by 0.05 e or more.", "A Bader charge is not an oxidation state: in a salt it's usually smaller, and in an alloy it also counts how the atoms share the space.", "Our own script averages the atoms' charges, and gives any maximum of the density on a bond between two like atoms of a non-metal or metalloid to those atoms.", "Electrons between the atoms, as in an electride, count as an atom's unless the density has a maximum there.", "The remaining notes are on the crystal's structure and ground state.", "A measured crystal that otherwise matches it is reported with a distortion to a lower symmetry, which the calculated one lacks.", "Ho is calculated as trivalent, with its 4f electrons held in the core, so their moment and levels are left out. Its PAW file is pslibrary's, regenerated with an added f projector that was set by agreement with VASP."], "structure": {"cell": {"a": 8.115, "c": 7.847}, "sites": [["Ho", "2b", 0, 0, 0.25], ["Ho", "6h", 0.4921, 0.9842, 0.25], ["Rh", "4f", "1/3", "2/3", 0.5311], ["Si", "12k", 0.167, 0.334, 0.5003]], "relaxed_in": "r²SCAN", "starting_structure": "a calculated one from the Materials Project"}, "values": {"mean_charges_e": {"Ho": 1.63, "Rh": -1.47, "Si": -0.6}, "charges_of_unlike_sites_e": {"Ho1": 1.55, "Ho2": 1.66}, "mean_basin_volumes_Å3": {"Ho": 15.8, "Rh": 22.6, "Si": 19.2}}, "ground_state": {"method": "r²SCAN", "program": "our DFT code", "energy_above_hull_meV_per_atom": 0, "magnetic_order_without_4f_moments": "none"}, "run_times": {"this_property": ["Our DFT code, r²SCAN single point with Bader charges (24 atoms, 252 k-points): 21 s on 16 vCPUs (AMD EPYC)."]}}